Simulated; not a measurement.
{"formula": "Mg2CdZnS4", "space_group": "I-42m", "property": "surface energy and band edges", "of": {"face": "(1 0 1)", "terminations": ["half a plane of Mg, with S at 0.56 Å beneath it as cut", "half a plane of Mg, with S at 0.71 Å beneath it as cut"]}, "method": {"name": "r²SCAN on a slab, with HSE06 for the band edges that are marked so", "program": "dft", "known_error": "In our tests on ten faces, ionisation energies were on average 0.4 eV off in HSE06 and 0.8 in r²SCAN, and up to 1.1 and 1.7 too low (MgO), and seven faces' affinities 0.3 and 0.4 eV off on average, and up to 0.9 and 1.2; the surface energy is untested."}, "notes": ["The band edges are the crystal's own, and leave out the face's states in the gap, which either side may hold.", "The cut leaves half of one plane on each side, and a face that ends in a whole plane can have very different values.", "The cut breaks 5.6 Mg–S (2.45 Å), 2.8 Cd–S (2.55 Å) and 2.8 Zn–S (2.35 Å) bonds per nm², for the two new faces together.", "The slab's two sides differ, so its energy and stress are their means, and any pair of numbers is in the order of the terminations.", "The slab is bare and stoichiometric. A learned potential (PET-OMat) chose its cut and starting positions, from which r²SCAN relaxed it, with its middle held. A reconstruction may have been missed.", "The remaining notes are on the crystal's structure and ground state.", "The gap in r²SCAN is typically 20 to 30% too narrow, by our tests."], "caution": "Some of these results are doubtful; see the notes after them.", "structure": {"cell": {"a": 5.669, "c": 11.184}, "sites": [["Mg", "4d", 0, 0.5, 0.25], ["Cd", "2a", 0, 0, 0], ["Zn", "2b", 0, 0, 0.5], ["S", "8i", 0.2348, 0.2348, 0.3748]], "relaxed_in": "r²SCAN", "starting_structure": "a calculated one from the Alexandria database", "slab": {"atoms": 64, "thickness_A": 20.2, "surface_cell": {"a": 6.88, "b": 10.57, "gamma": 102.1}}}, "values": {"mean_surface_energy_J_per_m2": 0.83, "ionisation_energy_eV": [6.24, 6.69], "electron_affinity_eV": [3.33, 3.78], "ionisation_energy_hse06_eV": [6.64, 7.11], "electron_affinity_hse06_eV": [3.18, 3.65], "filled_surface_states_above_valence_top_eV": 0.32, "mean_tensile_surface_stress_averaged_over_directions_N_per_m": 0.5, "outer_atoms_move_out_from_slab_middle_A": [{"Mg": -0.44}, {"Mg": -0.77}]}, "ground_state": {"method": "r²SCAN", "program": "dft", "energy_above_hull_meV_per_atom": 22, "magnetic_order": "none"}, "notes_on_the_results": {"notes": ["Relaxing forms new Mg–S bonds of 2.44 Å in place of severed ones.", "It moves Mg atoms by up to 2.2 Å, so the values are of a face that has rearranged, and may no longer end as it was cut.", "Another cut of this face gives 0.77 J/m², as the mean of its two sides."]}, "run_times": {"this_property": ["The learned potential PET-OMat, first guess at the structure, which DFT may not use (8 atoms): 13 s on 4 vCPUs (AMD EPYC).", "The learned potential PET-OMat, screening and relaxations of candidate slabs, 3 runs (at most 128 atoms): from 51 s (1 face) to 4.3 min (13 faces) on 16 vCPUs (AMD EPYC), summing to 6.3 min.", "r²SCAN relaxation in a fixed cell, 8 runs (cell with vacuum): from 14 s (24 atoms, 9 k-points, 4 steps) to 96 s (48 atoms, 6 k-points, 15 steps) on 16 vCPUs (AMD EPYC), summing to 6.5 min.", "r²SCAN single point, 16 runs: from 15 s (48 atoms, 3 k-points, cell with vacuum) to 3.8 min (64 atoms, 50 k-points, cell with vacuum) on 16 vCPUs (AMD EPYC), summing to 16 min.", "r²SCAN single point, 7 runs: from 9 s (8 atoms, 54 k-points) to 38 s (48 atoms, 3 k-points, cell with vacuum) on 4 vCPUs (AMD EPYC), summing to 2.5 min.", "r²SCAN single point with band energies, 4 runs (cell with vacuum): from 52 s (40 atoms, 9 k-points, bands at 13 k-points) to 2.5 min (72 atoms, 8 k-points, bands at 18 k-points) on 16 vCPUs (AMD EPYC), summing to 6.6 min.", "r²SCAN single point with band energies (8 atoms, 75 k-points, bands at 1 k-point): 6 s on 4 vCPUs (AMD EPYC).", "HSE06 single point (8 atoms, 75 k-points): 25 s on 16 vCPUs (AMD EPYC).", "HSE06 single point, 4 runs (cell with vacuum): from 2.5 min (24 atoms, 4 k-points) to 34 min (48 atoms, 3 k-points) on 16 vCPUs (AMD EPYC), summing to 71 min.", "Together these used 29 vCPU-hours.", "These runs were for 4 cuts of its faces together."]}}